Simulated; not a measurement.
{"formula": "Ti4Zn3", "space_group": "P6/mmm", "property": "magnetic moments under pressure", "method": {"name": "r²SCAN, from cells of slightly less and more volume with the shape and atoms relaxed, at 0 K", "program": "dft", "known_error": "In our tests of r²SCAN on three strongly magnetic metals, the net moment's fall with pressure was within 12% of the measured one in two of them, but three times too small in YFe₂, and in 29 crystals whose d ln m/d ln V was 1 or more, another meta-GGA found no magnetic order in half, and typically differed by a factor of two in the rest."}, "notes": ["The remaining notes are on the crystal's structure and ground state.", "r²SCAN can give a metal moments that are too large, or that the real one lacks, and can choose the wrong order."], "caution": "Some of these results are doubtful; see the notes after them.", "values": {"log_moment_slope_with_log_volume": 2.13, "hydrostatic_bulk_modulus_GPa": 120}, "structure": {"cell": {"a": 5.046, "c": 4.892}, "sites": [["Ti", "2c", "1/3", "2/3", 0], ["Ti", "2e", 0, 0, 0.2339], ["Zn", "3g", 0.5, 0, 0.5]], "relaxed_in": "r²SCAN", "starting_structure": "a guess, made by putting other elements into another crystal's structure, and relaxing or resizing it with learned potentials"}, "ground_state": {"method": "r²SCAN", "program": "dft", "energy_above_hull_meV_per_atom": 27, "magnetic_order": "ferromagnetic"}, "notes_on_the_results": {"notes": ["With 2% less and more volume (steps of 0.02 in ln V), and the shape and atoms relaxed, in the same magnetic order, the pressure changes by +2.50 and −2.29 GPa, which is a bulk modulus of 120 GPa. Each 1% of volume changes a by 0.32% and c by 0.36%.", "The integral of the spin density's size, which is 0.30 μB per atom, changes by −4.10% when squeezed and by +4.41% when stretched, so d ln m/d ln V is 2.13. The net moment changes by +0.001 and −0.002 μB per formula unit.", "Its elastic constants didn't settle whether the structure is mechanically stable, and these results are for it with its symmetry kept."]}, "run_times": {"this_property": ["r²SCAN relaxation in a fixed cell, 7 runs (7 atoms, 10×10×10 k-mesh, spin-polarised): from 11 s to 16 s (both of those: 3 steps) on 16 vCPUs (AMD EPYC), summing to 92 s."]}}